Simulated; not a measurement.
{"formula": "C12H15F3N4O2Sn", "space_group": "P-1", "property": "Bader charges", "method": {"name": "r²SCAN+rVV10, with Bader's analysis of the density", "program": "our DFT code", "known_error": "In our tests on over 100 crystals, our DFT code's and VASP's mean charges of an element differed by 0.01 e in the median, and by about 0.3 e at most, in perchlorates, where our DFT code's match a calculation with all the electrons."}, "notes": ["Sites are numbered by element in the order of the structure's list, and are given only where an element's atoms differ by 0.05 e or more.", "A Bader charge is not an oxidation state: in a salt it's usually smaller, and in an alloy it also counts how the atoms share the space.", "Our own script averages the atoms' charges, and gives any maximum of the density on a bond between two like atoms of a non-metal or metalloid to those atoms.", "The values leave out spin–orbit coupling.", "The remaining notes are on the crystal's structure and ground state.", "In a crystal of molecules, the gap in r²SCAN+rVV10 was typically 35 to 45% narrower than by G₀W₀ in our tests."], "caution": "The crystal's structure or ground state is in some doubt; see the notes after the results.", "values": {"mean_charges_e": {"Sn": 2.69, "C": 0.36, "O": -1.24, "N": -0.88, "H": 0.09, "F": -0.76}, "charges_of_unlike_sites_e": {"C1": 0.74, "C2": -0.02, "C3": 0.41, "C4": -0.01, "C5": 0.41, "C6": 1.8, "C7": 0.49, "C8": 0.5, "C9": 0.0, "C10": -0.02, "C11": 0.0, "C12": -0.02, "H1": 0.06, "H2": 0.14, "H3": 0.06, "H4": 0.09, "H5": 0.09, "H6": 0.07, "H7": 0.05, "H8": 0.09, "H9": 0.09, "H10": 0.11, "H11": 0.09, "H12": 0.06, "H13": 0.07, "H14": 0.13, "H15": 0.08}, "mean_basin_volumes_Å3": {"Sn": 9.9, "C": 9.0, "O": 16.6, "N": 10.9, "H": 5.9, "F": 17.6}}, "structure": {"cell": {"a": 8.039, "b": 8.331, "c": 11.594, "alpha": 108.24, "beta": 100.47, "gamma": 105.69}, "sites": [["Sn", "2i", 0.1371, 0.0166, 0.2298], ["C", "2i", 0.1331, 0.4026, 0.244], ["C", "2i", 0.204, 0.5197, 0.8588], ["C", "2i", 0.2039, 0.6914, 0.8474], ["C", "2i", 0.2329, 0.738, 0.4961], ["C", "2i", 0.2554, 0.5638, 0.4855], ["C", "2i", 0.2604, 0.344, 0.167], ["C", "2i", 0.2688, 0.9716, 0.8502], ["C", "2i", 0.3069, 0.3281, 0.5181], ["C", "2i", 0.3221, 0.5077, 0.5789], ["C", "2i", 0.3515, 0.2011, 0.5728], ["C", "2i", 0.3449, 0.8479, 0.873], ["C", "2i", 0.3594, 0.1602, 0.8661], ["O", "2i", 0.2549, 0.1792, 0.1404], ["O", "2i", 0.3608, 0.4561, 0.1405], ["N", "2i", 0.0504, 0.7223, 0.8088], ["N", "2i", 0.0886, 0.8932, 0.8108], ["N", "2i", 0.2055, 0.4211, 0.3738], ["N", "2i", 0.2369, 0.2772, 0.3931], ["H", "2i", 0.093, 0.7296, 0.4898], ["H", "2i", 0.1331, 0.5334, 0.2446], ["H", "2i", 0.1261, 0.4026, 0.771], ["H", "2i", 0.1466, 0.4999, 0.9339], ["H", "2i", 0.2304, 0.1205, 0.5867], ["H", "2i", 0.2678, 0.7819, 0.4215], ["H", "2i", 0.2771, 0.1977, 0.801], ["H", "2i", 0.32, 0.8411, 0.5876], ["H", "2i", 0.3425, 0.5227, 0.8826], ["H", "2i", 0.3774, 0.5892, 0.6789], ["H", "2i", 0.3795, 0.2528, 0.9623], ["H", "2i", 0.3989, 0.1092, 0.5088], ["H", "2i", 0.454, 0.2748, 0.6646], ["H", "2i", 0.4866, 0.8687, 0.9021], ["H", "2i", 0.4905, 0.1766, 0.8487], ["F", "2i", 0.0242, 0.9003, 0.3322], ["F", "2i", 0.0388, 0.8036, 0.0741], ["F", "2i", 0.3614, -0.0226, 0.2838]], "relaxed_in": "r²SCAN+rVV10", "starting_structure": "a measured one from the Crystallography Open Database"}, "ground_state": {"method": "r²SCAN+rVV10", "program": "our DFT code", "energy_above_hull_meV_per_atom": 226, "magnetic_order": "none"}, "notes_on_the_results": {"notes": ["The remaining notes are on the crystal's structure and ground state.", "The crystal's relaxation moved far from the starting structure."]}, "run_times": {"this_property": ["Our DFT code, r²SCAN+rVV10 single point with Bader charges (74 atoms, 75 k-points): 56 s on 16 vCPUs (AMD EPYC)."]}}